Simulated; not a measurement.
{"formula": "BaGaN", "space_group": "Pmma", "property": "band gap", "method": {"name": "HSE06, without phonons or spin–orbit coupling", "program": "dft", "known_error": "In our tests HSE06 closed several narrow gaps, of up to 0.3 eV, and an optical one of 0.75 eV. A zero can also be false where the real crystal has a lower symmetry."}, "notes": ["The calculation keeps the crystal's symmetry, so it could miss a gap that needs orbitals or charges to order, or atoms to pair."], "caution": "The crystal's structure or ground state is in some doubt; see the notes after the results.", "values": {"band_gap_eV": 0.0}, "structure": {"cell": {"a": 5.991, "b": 3.754, "c": 6.038}, "sites": [["Ba", "2e", 0.25, 0, 0.2472], ["Ga", "2f", 0.25, 0.5, 0.8024], ["N", "2b", 0, 0.5, 0]], "relaxed_in": "r²SCAN+rVV10", "starting_structure": "a calculated one from the Alexandria database"}, "ground_state": {"method": "r²SCAN+rVV10", "program": "dft", "energy_above_hull_meV_per_atom": 38, "band_gap_eV": 0.0, "magnetic_order": "none"}, "notes_on_the_results": {"notes": ["The valence and conduction bands overlap, by at least 0.40 eV.", "The remaining notes are on the crystal's structure and ground state.", "The ground state's bands, in r²SCAN+rVV10, touch or overlap only slightly, and that functional can close a real gap."]}, "run_times": {"this_property": ["HSE06 single point with band energies (6 atoms, 128 k-points, bands at 7 k-points): 18 s on 16 vCPUs (AMD EPYC)."]}}